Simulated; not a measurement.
{"formula": "Y2SiCl2", "space_group": "P-3m1", "property": "Bader charges", "method": {"name": "r²SCAN+rVV10, with Bader's analysis of the density", "program": "our DFT code", "known_error": "In our tests on over 100 crystals, our DFT code's and VASP's mean charges of an element differed by 0.01 e in the median, and by about 0.3 e at most, in perchlorates, where our DFT code's match a calculation with all the electrons."}, "notes": ["A Bader charge is not an oxidation state: in a salt it's usually smaller, and in an alloy it also counts how the atoms share the space.", "Our own script averages the atoms' charges, and gives any maximum of the density on a bond between two like atoms of a non-metal or metalloid to those atoms."], "caution": "The crystal's structure or ground state is in some doubt; see the notes after the results.", "values": {"mean_charges_e": {"Y": 1.84, "Si": -2.07, "Cl": -0.8}, "mean_basin_volumes_Å3": {"Y": 15.8, "Si": 33.4, "Cl": 32.3}}, "structure": {"cell": {"a": 4.048, "c": 9.184}, "sites": [["Y", "2d", "1/3", "2/3", 0.1759], ["Si", "1a", 0, 0, 0], ["Cl", "2d", "1/3", "2/3", 0.6546]], "relaxed_in": "r²SCAN+rVV10", "starting_structure": "a calculated one from the Open Quantum Materials Database"}, "ground_state": {"method": "r²SCAN+rVV10", "program": "our DFT code", "energy_above_hull_meV_per_atom": 0, "magnetic_order": "none"}, "notes_on_the_results": {"notes": ["The remaining notes are on the crystal's structure and ground state.", "In r²SCAN+rVV10, a gap as narrow as this crystal's is often half the real one, or less."]}, "run_times": {"this_property": ["Our DFT code, r²SCAN+rVV10 single point with Bader charges (5 atoms, 882 k-points): 16 s on 4 vCPUs (Intel Xeon)."]}}